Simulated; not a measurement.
{"formula": "Mg8Pd2Ag", "space_group": "Cm", "property": "plasma frequency and Fermi velocity", "method": {"name": "r²SCAN", "program": "The DFT code and BoltzTraP2 26.3.1", "known_error": "In our tests on 28 metals, its plasma frequencies missed the measured ones by 13% in the median and were mostly too high, most of all in the magnets Fe and FeSn, at 1.7 and 2.6 times the measured."}, "notes": ["BoltzTraP2 interpolated the bands from 2071 irreducible k-points. The sums over the Fermi surface are at 300 K, without spin–orbit coupling. The plasma frequency is Drude's, unscreened. All electrons are taken to have one mean free path λ, which isn't calculated. Correlations that make electrons heavier are left out."], "structure": {"cell": {"a": 15.009, "b": 4.597, "c": 6.554, "beta": 111.62}, "sites": [["Mg", "2a", 0, 0, 0], ["Mg", "2a", 0.047, 0, 0.54], ["Mg", "2a", 0.2007, 0, 0.0229], ["Mg", "2a", 0.3551, 0, 0.8358], ["Mg", "2a", 0.4132, 0, 0.3426], ["Mg", "2a", 0.6272, 0, 0.2155], ["Mg", "2a", 0.6848, 0, 0.6948], ["Mg", "2a", 0.8386, 0, 0.525], ["Pd", "2a", 0.2083, 0, 0.4429], ["Pd", "2a", 0.5231, 0, 0.7761], ["Ag", "2a", 0.8345, 0, 0.0977]], "relaxed_in": "r²SCAN", "starting_structure": "a calculated one from the Alexandria database"}, "values": {"plasma_frequency_eV": 6.16, "rms_fermi_velocity_1e5_m_per_s": 9.01, "resistivity_times_mean_free_path_1e-16_ohm_m2": 12.5, "lowest_plasma_frequency_eV": 5.31, "highest_plasma_frequency_eV": 6.73, "resistivity_times_mean_free_path_along_best_axis_1e-16_ohm_m2": 10.7, "resistivity_times_mean_free_path_along_worst_axis_1e-16_ohm_m2": 16.4}, "ground_state": {"method": "r²SCAN", "program": "dft", "energy_above_hull_meV_per_atom": 34, "magnetic_order": "none"}, "notes_on_the_results": {"notes": ["The plasma frequency is 6.73 eV at 4° from c, 6.35 along b and 5.31 at 4° from the normal to the bc plane, with a root mean square of 6.16. On their own k-mesh, these sums have 0.34 states per eV and atom at the Fermi level.", "The resistivity times λ is 10.7 × 10⁻¹⁶ Ω m² at 2° from c, 11.8 along b and 16.4 at 2° from the normal to the bc plane, with a harmonic mean of 12.5."]}, "run_times": {"this_property": ["r²SCAN single point with band energies, 8 runs (11 atoms, 243 k-points): from 17 s (bands at 102 k-points) to 81 s (bands at 1,036 k-points) on 16 vCPUs (Intel Xeon), summing to 5.4 min.", "BoltzTraP2, band interpolation and Boltzmann transport, 4 runs (11 atoms, 6 bands): from 8 s (282 irreducible k-points) to 37 s (2,071 irreducible k-points) on 4 vCPUs (AMD EPYC), summing to 66 s.", "Together these used 91 vCPU-minutes."]}}